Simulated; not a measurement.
{"formula": "RbBrCl3", "space_group": "P1", "property": "band gap", "method": {"name": "HSE06, without phonons or spin–orbit coupling, but for the values that name the coupling", "program": "dft", "known_error": "In our tests on 150 semiconductors to which it gave 1 to 4 eV, HSE06 missed the measured gap by 0.3 eV on average, and was up to about 1 eV too narrow in ionic ones."}, "notes": ["Coordinates of k are in the reciprocal axes of the conventional cell."], "values": {"band_gap_eV": 3.53, "gap_type": "indirect", "valence_top_at": "zone-boundary point k = (0.5, 0.5, 0)", "conduction_bottom_at": "zone-boundary point k = (0, 0.5, 0)", "least_direct_gap_eV": 3.6, "least_direct_gap_at": "zone-boundary point k = (0.5, 0, 0)", "band_gap_with_spin_orbit_eV": 3.48}, "structure": {"cell": {"a": 5.274, "b": 6.99, "c": 8.746, "alpha": 83.13, "beta": 91.97, "gamma": 78.43}, "sites": [["Rb", "1a", 0, 0, 0], ["Rb", "1a", 0.4855, 0.3805, 0.4822], ["Br", "1a", 0.036, 0.4847, 0.1582], ["Br", "1a", 0.7233, 0.6729, 0.7485], ["Cl", "1a", 0.0111, 0.857, 0.524], ["Cl", "1a", 0.2141, 1.0038, 0.3666], ["Cl", "1a", 0.4417, 0.2371, 0.1368], ["Cl", "1a", 0.4842, 0.9934, 0.7722], ["Cl", "1a", 0.6558, 0.7075, 0.1935], ["Cl", "1a", 0.9907, 0.3568, 0.713]], "relaxed_in": "r²SCAN+rVV10", "starting_structure": "a calculated one from the Open Quantum Materials Database"}, "ground_state": {"method": "r²SCAN+rVV10", "program": "dft", "energy_above_hull_meV_per_atom": 14, "band_gap_eV": 2.56, "magnetic_order": "none"}, "notes_on_the_results": {"notes": ["The gap with spin–orbit coupling is HSE06's, less the 0.05 eV that the coupling takes from the gap in r²SCAN on this structure."]}, "run_times": {"this_property": ["HSE06 single point with band energies (10 atoms, 40 k-points, bands at 6 k-points): 22 s on 16 vCPUs (AMD EPYC).", "r²SCAN single point (10 atoms, 36 k-points): 17 s on 4 vCPUs (Intel Xeon).", "r²SCAN single point (10 atoms, 140 k-points): 9 s on 16 vCPUs (AMD EPYC).", "r²SCAN single point with band energies, 2 runs (10 atoms, 36 k-points): 8 s (bands at 76 k-points) and 11 s (bands at 112 k-points) on 16 vCPUs (AMD EPYC).", "r²SCAN+SOC single point with band energies (10 atoms, 36 k-points, with a search for the band edges over many further k-points): 62 s on 16 vCPUs (AMD EPYC).", "Together these used 31 vCPU-minutes.", "Of these, the runs added for a study of the band edges with spin–orbit coupling (methods run: r²SCAN, r²SCAN+SOC) used 25 vCPU-minutes.", "A calculation may also rest on runs that weren't added for it."]}}